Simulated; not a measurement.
{"defect": "a vacancy of N", "passivant": "O", "place": "3.9 Å into the Al₀.₂₅Ga₀.₇₅N from interface 1, the metal face, (0001), of Al₀.₂₅Ga₀.₇₅N under Si₃N₄", "stack": "Si₃N₄ on the polar faces of Al₀.₂₅Ga₀.₇₅N", "series": ["the passivants of one N vacancy (at N104, a vacancy of N) in a stack of Si₃N₄ on the polar faces of Al₀.₂₅Ga₀.₇₅N, by the passivant", "O at the N vacancy of Al₀.₂₅Ga₀.₇₅N in a stack of Si₃N₄ on the polar faces of Al₀.₂₅Ga₀.₇₅N, by its depth at interface 1, the metal face, (0001), of Al₀.₂₅Ga₀.₇₅N under Si₃N₄", "O, at the vacancy that N104 leaves in a stack of Si₃N₄ on the polar faces of Al₀.₂₅Ga₀.₇₅N, and in stacks of the same bonding, by the channel's share of Al"], "model": "The clean cell has 292 atoms and is 11.5 × 11.5 Å in the plane. It repeats 12 Å of Al₀.₂₅Ga₀.₇₅N and 11 Å of amorphous Si₃N₄, with no vacuum. In the plane the Al₀.₂₅Ga₀.₇₅N has r²SCAN's lattice constant of GaN (a = 3.184 Å). About a quarter of each plane's cations are Al, at random, but its band edges are an ordered alloy's. The film is one small network of about 3.0 g/cm³, which stands in for the glass. 10% of its atoms are H, which its band edges and permittivity leave out. Interface 1 has ten Ga–N and three Al–N bonds to the film. Interface 2 has seven N–Si bonds to the film, with three threefold N atoms left unbonded to it. Both faces' bonding was chosen by counting electrons, to fill every bond and to offset the crystal's polarisation. In r²SCAN the highest filled level, which lies mostly on N in the film, is 0.5 eV over the channel's valence edge. The cell has one twofold N atom, five fourfold N atoms and one fivefold Si atom. The cell has the bonds of a model of Si₃N₄ on the polar faces of GaN. That is one of 48 networks that were annealed by switching bonds under a model of springs, with 21 H atoms on chosen sorts of site. The learned potential PET-MAD relaxed the lowest, and r²SCAN chose among eight for a low energy, a clean gap, a small field in the channel and a usual density. The cell was aged until 47 anneals and pushes with PET-MAD proposed nothing that r²SCAN put 0.01 eV lower. r²SCAN then relaxed its atoms and its period. A real interface has many local structures, and this is only one.", "method": "Plane-wave PAW DFT in our DFT code, with waves that fade out about a cutoff of 510 eV and end at 561, the one k-point (¼, ¼, ¼) and 0.01 eV of Gaussian smearing. The meta-GGA r²SCAN and the screened hybrid HSE06 each relaxed all the atoms, at a fixed lattice. The learned potential PET-MAD, which knows no charge, relaxed 86 starts of the bare defect and 52 with the passivant, and proposed their forms. Rough neutral single points, and then the relaxed states' orbitals, suggested which charges could be stable with the Fermi level between about 0.0 and 4.0 eV on HSE06's scale below. No charge past ±4 was tried, nor past ±2 in a cell that differs from the clean one only by an O atom or an added H. r²SCAN relaxed the likeliest forms, and any that were built by rule, with the charge +3, +2, +1, 0, −1, −2, −3 or −4 when bare and +1 or 0 with the passivant. In each charge that the bare defect or the passivated one held, it also relaxed any new form among the lowest two that another learned potential found from those forms and 32 or more distortions. For the bare and the passivated defect that search had two rounds, whose starts and forms are counted together, repeats included. The second had more and other distortions, and handed up to twice as many forms to r²SCAN. HSE06 relaxed the lowest of them, and further starts. Each charge's lowest state was then solved again with a free spin and a search for lower electronic states. A charge counts only if it stays at the defect, and its periodic images are removed by this study's own solution of Komsa and Pasquarello's model for layered dielectrics. The single points are only of the charges that HSE06 holds. So small a cell can't show a shallow level. A layer's band edges are calculated apart, in the same functional on a k-mesh, and lined up by the potential at its inner atoms. They are the bulk material's, and lack a thin layer's confinement, though a monolayer's are those of the lone sheet. A crystal's have r²SCAN's shift from spin–orbit coupling, which nothing else has, and a glass's lie in the tails of its bands. No energy has vibrations or temperature.", "known_errors": "Against 10 measured activation energies of H₂'s reaction with dangling bonds and of the H's loss, with zero-point terms, HSE06 was 0.35 eV off on average (16% of their size). That missed our marks, but beat predicting no change between like cases. The others' mean misses were: HISS 0.36 eV (17%), r²SCAN 0.39 eV (18%). At the Si and Ge of a channel, its barriers counted from H₂ in the gas were on average 0.33 eV too low (21%), and its energies to free an H atom 0.48 eV too high (18%). Some of the measured barriers count from H₂ dissolved in the oxide, which could move that first error by 0.1 eV (6%) either way. Those are all in Si, SiGe, SiC or SiO₂, and no other material's, passivant's or step's energy was checked. r²SCAN's anharmonic X–H stretches were on average 2.6% from 12 measured ones, some of them on free surfaces. That failed our check, as it did no better between like cases than predicting no change. Against 10 measured levels of dangling bonds at Si and SiC under SiO₂, HSE06 was 0.58 eV off on average (28% of the gap). That failed our check, as it did no better between like cases than predicting no change. On Si its +1/0 levels were on average 0.31 eV too low (28%), and its 0/−1 levels 0.13 eV too high (12%). On SiC those of a C adatom over a second-layer C, which may not be the measured centre, were 2.01 eV too high (62%). On the hollow site, which was tried afterwards, its +1/0 level was 0.43 eV too low (13%), and its 0/−1 level 0.92 eV too high (28%). Against 46 measured levels of main-group defects in bulk crystals, placed in the middle of such stacks' channels, HSE06 gave a value for 43, and was 0.13 eV off on average (7% of the gap). That missed our marks, but beat predicting no change between like cases. Against 24 measured levels of transition metals placed likewise, HSE06 was 0.18 eV off on average (13% of the gap). That passed our check. Against 9 measured levels in insulators, which are less surely assigned, HSE06 gave a value for 7, and was 0.54 eV off on average (8% of the insulator's calculated gap), mostly too low. That missed our marks, but beat predicting no change between like cases. Against 36 measured valence offsets at insulators, HSE06 was 0.73 eV off on average (36% of their size), mostly too low. That missed our marks, but beat predicting no change between like cases. HSE06's isotropic hyperfine couplings were a median of 22% from 9 measured ones. That missed our marks, but beat predicting no change between like cases. This stack's HSE06 barrier for holes from Al₀.₂₅Ga₀.₇₅N into amorphous Si₃N₄, at its (0001) face, is 0.83 eV (19% of the latter layer's calculated gap) under one laboratory's measurement. This stack's HSE06 barrier for electrons from Al₀.₂₅Ga₀.₇₅N into amorphous Si₃N₄, at its (0001) face, is 0.70 eV (94%) over one laboratory's measurement. At the nitride's K centre (a dangling bond on Si with three N behind it), HSE06 had the neutral's spin on that Si, as measured, at 6 of 6 sites, and the measured negative U at 2 of 6 sites (with no value at 1). The mean of its two levels was 1.22 eV too low (27% of the gap). This is no independent check. A 4×4 k-mesh moved r²SCAN's formation energies of seven defects by up to 0.03 eV (about 1%) in a stack on Si that is 12 Å wide, and a Si vacancy's by 0.18 eV (about 5%) in one of 11 Å. The search for forms had one round unless the method says two, and it can miss a lower one, above all in a glass. After one round, a harder search put some charge over 0.1 eV lower in r²SCAN in 18 of 70 random defects, by 0.55 eV on average (19% of those formation energies) and up to 1.3. After two, a third round did so in 8 of 50 others, by 0.47 eV on average (23% of those formation energies) and up to 1.0. A state with fewer than two unpaired electrons had our DFT code's light search for lower electronic states, and its standard one lowered none of 180 such states. In 139 defects, VASP's r²SCAN levels on the same structures differed by 0.02 eV on average (0.8% of the first layer's HSE06 gap). In 73 cases drawn at random, a wider search from another seed found a passivated form over 0.1 eV lower in r²SCAN for 21, by up to 3.44 eV (74% of its binding energy). In 69 cases, VASP's r²SCAN binding energy on the same structures differed by 0.03 eV on average (0.5%).", "notes": ["In HSE06 the valence band of amorphous Si₃N₄ reaches into the gap of Al₀.₂₅Ga₀.₇₅N, to 0.79 eV, so a level or a Fermi level under that lies in that band.", "With the passivant: At a level outside the gap of Al₀.₂₅Ga₀.₇₅N, one of the two charges would in time give its carrier to those bands. It stays at the defect here, since this thin cell's gap is wider or its own atoms hold it."], "conventions": "Edges, levels and orbitals count from each functional's own valence edge of Al₀.₂₅Ga₀.₇₅N, where that layer comes nearest to the bare defect. A built-in field makes that edge vary with depth, which moves any energy that changes the charge. A binding energy is what it takes to remove the passivant, and a reaction energy is negative where passivation gives energy off. An energy at an edge or at mid-gap has the Fermi level there in Al₀.₂₅Ga₀.₇₅N, and each defect in its lowest held charge. Atoms keep their numbers in the clean stack, added ones follow those, and z runs across the layers. Each near atom is at its periodic image nearest the defect, so a bond may cross the cell's edge. An IAO charge is an atom's charge in our DFT code's intrinsic atomic orbitals.", "band_edges_eV": {"HSE06": {"Al₀.₂₅Ga₀.₇₅N": {"valence": 0.0, "conduction": 3.72}, "amorphous Si₃N₄": {"valence": 0.79, "conduction": 5.24}}, "HISS": {"Al₀.₂₅Ga₀.₇₅N": {"valence": 0.0, "conduction": 4.6}, "amorphous Si₃N₄": {"valence": 0.72, "conduction": 6.0}}, "TASK": {"Al₀.₂₅Ga₀.₇₅N": {"valence": 0.0, "conduction": 3.68}, "amorphous Si₃N₄": {"valence": 0.89, "conduction": 5.4}}, "r²SCAN": {"Al₀.₂₅Ga₀.₇₅N": {"valence": 0.0, "conduction": 2.9}, "amorphous Si₃N₄": {"valence": 0.85, "conduction": 4.4}}, "G₀W₀ from HSE06, in the bulk crystal, on HSE06's scale, with no like correction to the defect's levels": {"known_error": "G₀W₀'s edges aren't shown to be better than the hybrids'. It has no vertex terms or vibrations, its gap of Si is 1.41 eV, or 26% over the 1.12 measured at room temperature, and a start from r²SCAN made seven crystals' gaps 6 to 15% narrower.", "Al₀.₂₅Ga₀.₇₅N": {"valence": -0.83, "conduction": 3.66}}}, "binding_energy_eV": {"against a free O atom": {"with both in charge +1": {"HSE06": 7.8, "HISS": 8.07, "r²SCAN": 8.14}, "with both in charge 0": {"HSE06": 6.95, "HISS": 7.2}, "with both in charge −1": {"HSE06": 6.45, "HISS": 6.71}, "at the valence edge": {"HSE06": 6.52, "HISS": 5.94, "r²SCAN": 7.98}, "at mid-gap": {"HSE06": 7.8, "HISS": 8.07, "r²SCAN": 8.14}, "at the conduction edge": {"HSE06": 6.65, "HISS": 6.71, "r²SCAN": 7.38}}}, "reaction_energy_at_mid-gap_eV": {"exchanging atoms with O₂ molecules": {"HSE06": -5.08, "HISS": -5.53, "r²SCAN": -5.31}, "from H₂O, giving off H₂": {"HSE06": -2.47, "HISS": -2.78, "r²SCAN": -2.82}}, "effect on the gap of Al₀.₂₅Ga₀.₇₅N": {"bare, it has a deep level in the gap; with the passivant, it has the charge +1 across the gap, as a fixed charge or an ionised donor": ["HSE06", "r²SCAN"], "bare, it has a deep level in the gap; with the passivant, it has a deep level in the gap": ["HISS", "TASK"]}, "lowest_held_charges_as_the_Fermi_level_rises_through_that_gap": {"bare": {"HSE06": ["+3", "+1", "0", "−1"], "HISS": ["+3", "+1", "0", "−1"], "TASK": ["+3", "+1", "0", "−1"], "r²SCAN": ["+3", "+1", "0", "−1"]}, "passivated": {"HSE06": ["+1"], "HISS": ["+1", "−1"], "TASK": ["+1", "−1"], "r²SCAN": ["+1"]}}, "charge_transition_levels_eV": {"bare": {"+3/+2, which are never the lowest together in HSE06": {"HSE06": 0.69, "HISS": 1.1, "TASK": 0.19, "r²SCAN": 0.09}, "+3/+1": {"HSE06": 0.64, "HISS": 1.06, "TASK": 0.11, "r²SCAN": 0.08}, "+2/+1, which are never the lowest together in HSE06": {"HSE06": 0.59, "HISS": 1.02, "TASK": 0.02, "r²SCAN": 0.06}, "+1/0": {"HSE06": 3.02, "HISS": 3.55, "TASK": 2.58, "r²SCAN": 2.35}, "0/−1": {"HSE06": 3.28, "HISS": 3.84, "TASK": 2.87, "r²SCAN": 2.69}}, "passivated": {"+1/0, which are never the lowest together in HSE06": {"HSE06": 3.86, "HISS": 4.42, "TASK": 3.67}, "+1/−1": {"HSE06": 3.82, "HISS": 4.37, "TASK": 3.61}, "0/−1, which are never the lowest together in HSE06": {"HSE06": 3.78, "HISS": 4.33, "TASK": 3.55}}}, "agreement_of_the_functionals": {"spread_of_the_binding_energy_at_mid-gap": "0.34 eV, or 4% of HSE06's binding energy", "all_give_the_reaction_with_the_elements_one_sign": true}, "bare_at_mid-gap_in_HSE06": [{"charge": "+1", "net_spin_moment_mu_B": 0, "atoms": [{"atom": "Ga89", "bonds_angstrom": {"N75": 1.944, "N73": 1.944, "N63": 1.955}, "bond_angles_degrees": [108.0, 109.7, 110.7], "iao_charge": 0.64, "iao_charge_in_the_clean_stack": 0.85}, {"atom": "Ga108", "bonds_angstrom": {"N133": 1.901, "N102": 1.934, "N101": 1.938}, "bond_angles_degrees": [106.3, 109.0, 111.4], "iao_charge": 0.69, "iao_charge_in_the_clean_stack": 0.85}, {"atom": "Ga118", "bonds_angstrom": {"N123": 1.92, "N96": 1.931, "N103": 1.947}, "bond_angles_degrees": [107.3, 109.5, 111.2], "iao_charge": 0.67, "iao_charge_in_the_clean_stack": 0.85}, {"atom": "Ga120", "bonds_angstrom": {"N105": 1.902, "N97": 1.904, "N135": 1.941}, "bond_angles_degrees": [114.2, 115.4, 116.1], "iao_charge": 0.8, "iao_charge_in_the_clean_stack": 0.85}, {"atom": "N96", "bonds_angstrom": {"Al81": 1.895, "Ga118": 1.931, "Ga111": 1.955, "Ga110": 1.977}, "bond_angles_degrees": [107.0, 108.4, 108.8, 109.4, 110.4, 112.7], "iao_charge": -0.9, "iao_charge_in_the_clean_stack": -0.91}, {"atom": "N101", "bonds_angstrom": {"Al113": 1.909, "Ga108": 1.938, "Ga86": 1.94, "Ga115": 1.943}, "bond_angles_degrees": [106.7, 107.0, 109.1, 110.2, 111.4, 112.2], "iao_charge": -0.9, "iao_charge_in_the_clean_stack": -0.91}, {"atom": "N102", "bonds_angstrom": {"Al116": 1.914, "Ga108": 1.934, "Ga87": 1.95, "Ga119": 1.956}, "bond_angles_degrees": [106.4, 108.0, 109.1, 110.7, 110.9, 111.6], "iao_charge": -0.9, "iao_charge_in_the_clean_stack": -0.91}, {"atom": "N103", "bonds_angstrom": {"Al88": 1.898, "Ga118": 1.947, "Ga115": 1.953, "Ga107": 1.988}, "bond_angles_degrees": [107.4, 108.0, 109.4, 110.3, 110.4, 111.3], "iao_charge": -0.9, "iao_charge_in_the_clean_stack": -0.91}], "distances_across_the_defect_angstrom": {"Ga89–Ga118": 3.0, "Ga89–Ga108": 3.03, "Ga108–Ga118": 3.21, "Ga118–Ga120": 3.41, "Ga89–Ga120": 3.45, "Ga108–Ga120": 3.47}, "new_bonds_angstrom": {"N96–Ga118": 1.93, "N101–Ga108": 1.94, "N102–Ga108": 1.93, "N103–Ga118": 1.95, "Ga108–N133": 1.9, "Ga118–N123": 1.92}, "broken_bonds_angstrom": {"N96–Ga108": 4.92, "N101–Ga118": 3.79, "N102–Ga118": 4.93, "N103–Ga108": 3.74, "Ga108–N123": 3.74, "Ga118–N133": 3.68}, "largest_move_of_a_host_atom_angstrom": {"within 5 Å": 3.22, "beyond": 0.03}, "localised_orbitals": [{"eV": 3.48, "spin": "both", "filling": 0.0, "share_on_the_near_atoms": 0.74, "largest_shares": {"Ga120": 0.28, "Ga89": 0.08, "N135": 0.07, "Ga108": 0.06}}, {"eV": 3.95, "spin": "both", "filling": 0.0, "share_on_the_near_atoms": 0.77, "largest_shares": {"Ga108": 0.21, "Ga118": 0.18, "Ga89": 0.07, "N102": 0.06}}, {"eV": 4.16, "spin": "both", "filling": 0.0, "share_on_the_near_atoms": 0.39, "largest_shares": {"Ga89": 0.09, "Ga118": 0.08, "N75": 0.04, "Ga108": 0.03}}], "included_correction_for_periodic_images_eV": 0.11}], "passivated_in_HSE06": [{"charge": "+1", "net_spin_moment_mu_B": 0, "atoms": [{"atom": "O293", "bonds_angstrom": {"Ga89": 2.011, "Ga108": 2.023, "Ga118": 2.03, "Ga120": 2.102}, "bond_angles_degrees": [105.6, 106.0, 109.7, 110.9, 111.6, 112.8], "iao_charge": -0.7}], "new_bonds_angstrom": {"Ga89–O293": 2.01, "Ga108–O293": 2.02, "Ga118–O293": 2.03, "Ga120–O293": 2.1}, "largest_move_of_a_host_atom_angstrom": {"within 5 Å": 0.11, "beyond": 0.03}, "included_correction_for_periodic_images_eV": 0.11, "near_atoms_angstrom": {"O293": [0.11, 0.34, 0.19], "Ga89": [0.11, 0.31, -1.82], "Ga118": [-1.76, -0.22, 0.75], "Ga108": [1.5, -1.01, 0.77], "Ga120": [0.59, 2.23, 0.97], "N73": [-1.66, -0.2, -2.34], "N63": [1.45, -1.0, -2.31], "N103": [0.99, -2.76, 0.14], "N101": [-2.17, -2.01, 0.15], "N133": [-1.64, -0.17, 2.63], "N123": [1.46, -0.91, 2.66], "N75": [0.54, 2.09, -2.37], "N102": [-3.05, 1.07, 0.17], "N96": [3.2, -0.45, 0.1], "Ga149": [0.1, 0.35, 3.34], "Al88": [0.98, -2.77, -1.76], "Ga115": [-0.8, -3.26, 0.76]}}, {"charge": "0", "net_spin_moment_mu_B": 1, "atoms": [{"atom": "O293", "bonds_angstrom": {"Ga89": 1.886, "Ga118": 1.915, "Ga108": 1.924}, "bond_angles_degrees": [114.7, 116.5, 118.4], "iao_charge": -0.73}, {"atom": "Ga120", "bonds_angstrom": {"N105": 1.978, "N97": 1.98, "N135": 2.046}, "bond_angles_degrees": [107.5, 112.2, 113.9], "iao_charge": 0.64, "iao_charge_in_the_clean_stack": 0.85}], "new_bonds_angstrom": {"Ga89–O293": 1.89, "Ga108–O293": 1.92, "Ga118–O293": 1.91}, "largest_move_of_a_host_atom_angstrom": {"within 5 Å": 0.2, "beyond": 0.09}, "hirshfeld_spins": {"Ga120": 0.31, "O293": 0.1, "N135": 0.09, "N97": 0.06}, "hyperfine_couplings_MHz": [{"atom": "Ga120", "isotope": "Ga-69", "isotropic": 2841.1, "principal_values": [2770.1, 2775.8, 2977.2]}, {"atom": "O293", "isotope": "O-17", "isotropic": -187.8, "principal_values": [-211.4, -176.2, -175.7]}, {"atom": "N135", "isotope": "N-14", "isotropic": 84.6, "principal_values": [80.9, 81.5, 91.4]}, {"atom": "Ga149", "isotope": "Ga-69", "isotropic": -36.2, "principal_values": [-40.6, -40.4, -27.6]}], "localised_orbitals": [{"eV": 3.05, "spin": "up", "filling": 1.0, "share_on_the_near_atoms": 0.57, "largest_shares": {"Ga120": 0.31, "O293": 0.11, "N135": 0.1, "N97": 0.07}}], "included_correction_for_periodic_images_eV": 0.0}, {"charge": "−1", "net_spin_moment_mu_B": 0, "atoms": [{"atom": "O293", "bonds_angstrom": {"Ga89": 1.84, "Ga118": 1.872, "Ga108": 1.893}, "bond_angles_degrees": [118.2, 119.0, 122.2], "iao_charge": -0.75}], "new_bonds_angstrom": {"Ga89–O293": 1.84, "Ga108–O293": 1.89, "Ga118–O293": 1.87}, "largest_move_of_a_host_atom_angstrom": {"within 5 Å": 0.3, "beyond": 0.14}, "localised_orbitals": [{"eV": 3.03, "spin": "both", "filling": 1.0, "share_on_the_near_atoms": 0.58, "largest_shares": {"Ga120": 0.33, "O293": 0.1, "N135": 0.1, "N97": 0.07}}], "included_correction_for_periodic_images_eV": 0.1}], "higher_forms_with_the_passivant": {"charge −1": {"HSE06": [{"eV_higher": 1.39, "net_spin_moment_mu_B": 0, "new_bonds_angstrom": {"Ga89–O293": 1.9, "Al106–Ga120": 2.48, "Ga108–O293": 1.92, "Ga118–O293": 1.92, "H160–Si201": 1.71}}]}}, "charges_tried_and_not_held_with_the_passivant": {"r²SCAN": {"0": "an electron lay in the stack's own empty states, wholly or in part"}}, "run_times": ["r²SCAN relaxation in our DFT code, 29 runs (291 to 292 atoms): 58 to 1,331 s each on 16 vCPUs (AMD EPYC, AMD EPYC 9755, Intel Xeon).", "search of the defect's forms with the learned potential PET-MAD, 4 runs (291 to 292 atoms): 279 to 520 s each on 16 vCPUs (AMD EPYC).", "r²SCAN single point with a search for lower states in our DFT code, 6 runs (291 to 292 atoms): 137 to 1,064 s each on 16 vCPUs (AMD EPYC, AMD EPYC 9755, Intel Xeon, Intel Xeon Platinum 8259CL).", "r²SCAN rough single points on the proposed forms in our DFT code, 12 runs (291 to 292 atoms): 79 to 210 s each on 16 vCPUs (AMD EPYC, AMD EPYC 9755, Intel Xeon, Intel Xeon 6975P-C).", "relaxations with a learned potential, and not DFT, 12 runs (291 to 292 atoms): 6 to 13 s each on one shared H100.", "HSE06 relaxation in our DFT code (292 atoms): 342 s on 16 vCPUs (AMD EPYC).", "HSE06 single point with a search for lower states in our DFT code (292 atoms): 37 s on one H200.", "HSE06 relaxation in our DFT code, 12 runs (291 to 292 atoms): 16 to 44 s each on one H100.", "HSE06 relaxation in our DFT code, 2 runs (291 atoms): 1,040 to 1,756 s each on 32 vCPUs (Intel Xeon).", "HSE06 single point with a search for lower states in our DFT code, 6 runs (291 to 292 atoms): 722 to 2,208 s each on 32 vCPUs (AMD EPYC, AMD EPYC 9755, Intel Xeon).", "HISS single point with a search for lower states in our DFT code, 5 runs (291 atoms): 696 to 1,662 s each on 32 vCPUs (AMD EPYC, Intel Xeon).", "HISS single point with a search for lower states in our DFT code (292 atoms): 59 s on one H200.", "TASK single point with a search for lower states in our DFT code, 6 runs (291 to 292 atoms): 134 to 829 s each on 16 vCPUs (AMD EPYC, AMD EPYC 9755, Intel Xeon, Intel Xeon 6975P-C).", "r²SCAN relaxation in our DFT code, 6 runs (292 atoms): 12 to 20 s each on one H100.", "r²SCAN single point with a search for lower states in our DFT code (292 atoms): 12 s on one H100.", "HSE06 single point with a search for lower states in our DFT code, 2 runs (292 atoms): 37 to 51 s each on one H100.", "HISS single point with a search for lower states in our DFT code, 3 runs (292 atoms): 50 to 63 s each on one H100.", "TASK single point with a search for lower states in our DFT code, 3 runs (292 atoms): 13 to 18 s each on one H100."]}